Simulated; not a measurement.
{"formula": "Sr2ScGaO5", "space_group": "Ima2", "property": "point defect", "of": {"defect": "Ga vacancy"}, "method": {"name": "r²SCAN supercell at one k-point, searched from several starting structures in PBEsol, corrected for its size, and set against HSE06's band edges", "program": "VASP 6.6.1, with our DFT code for the band edges and the permittivity, and pydefect 0.10.1 for the correction", "known_error": "This sort of defect wasn't checked systematically, but donors' levels deeper than 0.1 eV were 0.4 eV from measured ones on average, and anion vacancies' 0.6 eV, and localised holes were up to 0.8 eV too deep; formation energies were 0.5 eV off for Schottky and Frenkel pairs, nearly all in halides, and a like calculation of neutral oxygen vacancies was 0.8 eV off."}, "notes": ["Charges from +3 to −3 were calculated, in a supercell of 90 atoms whose images lie 11.8 Å apart. There, at one mean-value k-point, away from Γ, VASP relaxed 40 defect structures with PBEsol, and then, with r²SCAN, the best at each charge that the defect held. A relaxation stops, often at its first step in the second functional, once it is predicted to gain under 4 meV more in the first or 8 meV in the second, and that gain is counted. One that runs out of steps may have up to 50 meV left. The size correction (after Kumagai and Oba) uses a static permittivity of 12 to 21 by axis.", "The remaining notes are on the crystal's structure and ground state.", "The gap in r²SCAN is typically 20 to 30% too narrow, by our tests."], "caution": "Some of these results are doubtful; see the notes after them.", "structure": {"cell": {"a": 15.112, "b": 5.925, "c": 5.697}, "sites": [["Sr", "8c", 0.1116, 0.0205, 0], ["Sc", "4a", 0, 0, 0.4937], ["Ga", "4b", 0.25, 0.5722, 0.0238], ["O", "4b", 0.25, 0.6592, 0.3447], ["O", "8c", 0.012, 0.7465, 0.2459], ["O", "8c", 0.1441, 0.0663, 0.4721]], "relaxed_in": "r²SCAN", "starting_structure": "a calculated one from the Materials Project"}, "values": {"host_band_gap_eV": 4.5, "stable_charges": [3, 2, 1, 0, -2, -3], "further_charges_may_be_stable": true, "transition_levels": [{"charges": "+3/+2", "above_valence_band_eV": 0.03, "below_conduction_band_eV": 4.47}, {"charges": "+2/+1", "above_valence_band_eV": 0.24, "below_conduction_band_eV": 4.27}, {"charges": "+1/0", "above_valence_band_eV": 0.82, "below_conduction_band_eV": 3.68}, {"charges": "0/-2", "above_valence_band_eV": 1.61, "below_conduction_band_eV": 2.89}, {"charges": "-2/-3", "above_valence_band_eV": 1.91, "below_conduction_band_eV": 2.6, "kind": "hole localised at the defect"}], "formation_energy_with_fermi_level_at_valence_band_top_eV": {"+3": 2.23, "+2": 2.27, "+1": 2.5, "0": 3.33, "-1": 5.04, "-2": 6.55, "-3": 8.46}, "formation_energy_with_fermi_level_in_mid_gap_eV": 1.7, "growth_for_these_energies": {"favours_the_defect": "most", "chemical_potentials_from_elements_at_0_K_eV": {"Ga": -4.35}, "in_equilibrium_with": ["O₂ gas at 1000 K and 1 bar", "solid SrSc₂O₄ from the Materials Project", "solid SrO from the Materials Project"]}, "opposite_growth": {"chemical_potentials_from_elements_at_0_K_eV": {"Ga": 0.0}, "in_equilibrium_with": ["elemental Ga"], "adds_to_formation_energy_eV": 4.35}, "unpaired_electrons": {"+3": 0, "+2": 1, "+1": 2, "0": 1, "-2": 1, "-3": 0}, "capture_of_a_carrier": {"charge_before": -2, "captures": "electron", "zero_phonon_line_eV": 2.6, "relaxation_energy_eV": 1.4, "mean_phonon_energy_meV": 49, "huang_rhys_factor": 28.7, "classical_barrier_to_nonradiative_capture_eV": 0.26, "emission_peak_if_radiative_eV": 1.2, "emission_width_at_300_K_eV": 0.72}}, "ground_state": {"method": "r²SCAN", "program": "our DFT code", "energy_above_hull_meV_per_atom": 0, "magnetic_order": "none"}, "notes_on_the_results": {"notes": ["Aligned by the mean electrostatic potential, HSE06's valence-band top lies 0.76 eV below r²SCAN's, and its conduction-band bottom 0.33 eV above r²SCAN's, whose gap is 3.41 eV with the supercell's settings. Unless it is said below, a deep level stays put while those edges move, so its depth changes by that edge's shift.", "The level (0/−2) takes more than one electron at once, but there the charge −1 lies 0.10 eV higher, so near that a negative U isn't shown. At the level (−2/−3) the hole is localised on a single O (one with 1 Sc and 4 Sr neighbours). Its energy is taken from the orbital that it empties, in the distorted cell with that orbital filled, since r²SCAN would spread it out, and moves with the valence-band top from r²SCAN to HSE06.", "At a charge of −3, its 4 nearest O (at first 1.82 to 1.90 Å away) move by 0.2 to 0.4 Å outwards. At a charge of 0, with one unpaired electron and 96% of the atoms' spin on two O, one O atom nearby moves 1.2 Å, and then has 1 O at 1.34 Å, while one other O atom moves 1.1 Å. At a charge of +1, with two unpaired electrons and 79% of the atoms' spin on two O, one O atom nearby moves 1.1 Å, and then has 1 O at 1.27 Å, while one other O atom moves 1.0 Å. At a charge of +2, with one unpaired electron and 78% of the atoms' spin on three O, one O atom nearby moves 2.0 Å, into the empty site, and then has 2 O at 1.36 to 1.45 Å. At a charge of +3, one O atom nearby moves 1.8 Å, into the empty site, and then has 2 O at 1.45 Å, while one other O atom moves 1.6 Å, and 4 atoms have between them formed 3 O–O bonds of 1.42 to 1.45 Å. At a charge of −2 the defect has the localised hole. 75% of its orbital is on one O, with 12% on another O nearby. The first O's bond to Sc, of 1.97 Å, lengthens by 0.17 Å, and its 4 bonds to Sr, of 2.38 to 3.25 Å, lengthen by between 0.02 and 0.39 Å. The O moves 0.24 Å relative to those neighbours.", "At a charge of −1 it or the atoms near it can rearrange, but the best such structure that was found misses being stable by 0.10 eV where it comes nearest: one O atom nearby moves 2.3 Å, into the empty site, and then has 1 O at 1.50 Å.", "At a charge of −2 the defect can capture an electron from the conduction-band bottom, which frees 2.60 eV. The atoms then move, by 3.7 amu^½ Å in mass-weighted distance, and give 1.40 eV to phonons, so the emission peaks at 1.20 eV. Of that relaxation, 0.45 eV is the correction for the cell's size, mostly for the ions' polarisation beyond it. The motion and its forces are only those within the cell. By the forces that set off that motion, the phonons' mean energy is 49 meV, and so the Huang–Rhys factor is 29. That makes the band 0.62 eV wide at half its height in the cold, and 0.72 eV at 300 K. The two states' parabolas cross 0.26 eV up, which is the classical barrier to capture without light. Any error in HSE06's gap passes into these energies. Stiff modes rule the phonons' mean energy, so the Huang–Rhys factor is a lower bound. The electron is taken from its band's edge, though by this method it first traps itself in this crystal, by perhaps 0.18 eV, which would lower the zero-phonon line by as much. In our tests in GaN, this method's emission peaks were 0.15 to 0.9 eV too low.", "At a charge of −1 or above, the vacancy's holes can bond the anions around it in many ways. So further starting structures brought those anions together, or moved one towards the empty site. The most promising new structures, if any, were also relaxed in r²SCAN, and count where it finds them clearly lower. A still lower one isn't ruled out. That near the valence-band top, and at so high a charge, (+3/+2) and (+2/+1) may not lie in the gap at all, given the error of the correction for the cell's size.", "By this method a hole also traps itself in the perfect crystal, by 0.45 eV, so no more than the rest of its depth binds it to the defect.", "O₂ is taken as no richer than at 1000 K and 1 bar, and all else is at 0 K. With the Fermi level less than 1.68 eV below the conduction-band bottom its energy is below zero, so it would form until it had pushed the Fermi level back.", "The level (+3/+2) lies inside r²SCAN's own valence band, and would leave the gap if it moved with that edge to HSE06's. The level (+2/+1) lies inside r²SCAN's own valence band, and would leave the gap if it moved with that edge to HSE06's. By this method, the last hole at a charge of +3 and +2 is bound hardly more deeply, if at all, than one that traps itself in the perfect crystal, which gains 0.45 eV with its self-interaction avoided. So it may belong or pass to the host, and those charges may not be stable. The charge +2 is stable by only 0.10 eV, which is within this method's error, so it may not be stable at all. Each charge's spin was chosen at a k-point that splits degenerate levels, and in PBEsol unless another came close there, so a higher one may be the true one. Only the nearest neighbours are listed, so longer bonds may be left out. HSE06 often makes so wide a gap too narrow, by a few tenths of an eV or, in the widest, by over 2 eV, so levels may lie further from one edge or both than is given, and one just inside the true gap may be missed. The edges' error also passes into the formation energies of charged states, and of those with a shallow or localised carrier."]}, "run_times": {"this_property": ["Our DFT code, r²SCAN single point (18 atoms, 32 k-points): 11 s on 4 vCPUs (AMD EPYC).", "Our DFT code, HSE06 single point (18 atoms, 32 k-points): 54 s on 16 vCPUs (AMD EPYC).", "Our DFT code, r²SCAN single point with band energies (18 atoms, 75 k-points, bands at 4 k-points): 16 s on 4 vCPUs (AMD EPYC).", "Our DFT code, r²SCAN DFPT Γ-point phonons, permittivity and Born charges with their ground state (18 atoms, 32 k-points, further k-points of its own for the field's response): 6.7 min on 4 vCPUs (AMD EPYC 7R43).", "pydefect, finite-size charge corrections, 50 runs: 2 to 4 s each on 4 vCPUs (AMD EPYC), summing to 2.4 min.", "Its runs, timed or not, include those on the perfect crystal, and any on an element, but not those behind its hull of competing phases."]}}